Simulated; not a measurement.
{"formula": "Ba3SrSi2", "space_group": "Pmc2_1", "property": "Bader charges", "method": {"name": "r²SCAN, with Bader's analysis of the density", "program": "our DFT code", "known_error": "In our tests on over 100 crystals, our DFT code's and VASP's mean charges of an element differed by 0.01 e in the median, and by about 0.3 e at most, in perchlorates, where our DFT code's match a calculation with all the electrons."}, "notes": ["Sites are numbered by element in the order of the structure's list, and are given only where an element's atoms differ by 0.05 e or more.", "A Bader charge is not an oxidation state: in a salt it's usually smaller, and in an alloy it also counts how the atoms share the space.", "Our own script averages the atoms' charges, and gives any maximum of the density on a bond between two like atoms of a non-metal or metalloid to those atoms."], "caution": "The crystal's structure or ground state is in some doubt; see the notes after the results.", "structure": {"cell": {"a": 5.372, "b": 10.114, "c": 8.278}, "sites": [["Ba", "2a", 0, 0.0798, 0], ["Ba", "2a", 0, 0.3345, 0.3673], ["Ba", "2b", 0.5, 0.1685, 0.6642], ["Sr", "2b", 0.5, 0.4166, 0.0308], ["Si", "2a", 0, 0.3514, 0.7741], ["Si", "2b", 0.5, 0.1528, 0.2586]], "relaxed_in": "r²SCAN", "starting_structure": "a calculated one from the Alexandria database"}, "values": {"mean_charges_e": {"Ba": 1.07, "Sr": 1.29, "Si": -2.25}, "charges_of_unlike_sites_e": {"Ba1": 1.1, "Ba2": 1.05, "Ba3": 1.06}, "mean_basin_volumes_Å3": {"Ba": 32.2, "Sr": 25.3, "Si": 51.5}}, "ground_state": {"method": "r²SCAN", "program": "our DFT code", "energy_above_hull_meV_per_atom": 34, "magnetic_order": "none"}, "notes_on_the_results": {"notes": ["The remaining notes are on the crystal's structure and ground state.", "In r²SCAN, a gap as narrow as this crystal's is often half the real one, or less."]}, "run_times": {"this_property": ["Our DFT code, r²SCAN single point with Bader charges (12 atoms, 90 k-points): 34 s on 4 vCPUs (AMD EPYC)."]}}